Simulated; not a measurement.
{"formula": "Mg3Ni2PdIn3", "space_group": "P-62m", "property": "optical response and colour of a metal", "method": {"name": "r²SCAN", "program": "dft", "known_error": "In our tests on 21 metals, its reflectance near 633 nm missed the measured one by 4 percentage points in the median, but by 19 to 28 in copper, TiN and AuAl₂, and in an earlier test by 38 in VN."}, "notes": ["The spectrum is that of independent particles, without local fields or spin–orbit coupling. The free electrons' damping isn't calculated, but taken as 0.1 eV. The transitions between bands are smeared by 0.1 eV, and their lifetimes, which would smooth peaks and dips, are left out.", "A reflectance is a flat surface's at normal incidence, and the colour is that of its mirror reflection in daylight. They and ε are means over polarisations. The film is free-standing and has that mean ε, and the sunlight is AM1.5G. The sphere is far smaller than the wavelength, and a value for a range is a mean over photon energy. The dip is the lowest clear local minimum from 390 to 750 nm, and its place is only rough.", "The lowest plasmon is taken as the first energy at which ε₁ rises through zero with an ε₂ under 2, or under 5 if that zero is sharp. The strongest peak of energy loss can lie far higher. Over 8 eV ε₁ often grazes zero, so the plasmon can be many eV wide, and another zero could have counted. Its energy hasn't been tested against measurement."], "structure": {"cell": {"a": 7.534, "c": 3.156}, "sites": [["Mg", "3f", 0.2815, 0, 0], ["Ni", "2c", "1/3", "2/3", 0], ["Pd", "1b", 0, 0, 0.5], ["In", "3g", 0.6151, 0, 0.5]], "relaxed_in": "r²SCAN", "starting_structure": "a calculated one from the Alexandria database"}, "values": {"unscreened_plasma_energy_of_free_electrons_eV": 4.86, "least_unscreened_plasma_energy_over_polarisations_eV": 4.53, "polarisation_of_plasmon_and_onset": "none, as they are those of the mean ε", "lowest_plasmon_eV": 12.08, "interband_onset_eV": null, "reflectance_percent": {"450 nm": 60, "550 nm": 54, "633 nm": 54, "650 nm": 55}, "permittivity_at_633_nm": {"ε1": -2.7, "ε2": 17}, "dip_in_reflectance": {"wavelength_nm": 580, "reflectance_percent": 52}, "interband_ε2": {"0.5 eV": 65, "0.75 eV": 67, "1 eV": 44, "1.25 eV": 32, "1.5 eV": 19, "2 eV": 17, "3 eV": 18, "5 eV": 4.8}, "plasmonic_quality_−ε1/ε2_at_633_nm": 0.16, "colour_CIELAB": {"L*": 78, "a*": 2, "b*": -6, "C*": 6}, "sunlight_absorbed_by_an_opaque_piece_percent": 35, "daylight_through_a_10_nm_film_percent": 23, "width_of_hyperbolic_range_eV": 0.0, "absorption_of_a_small_sphere_in_water_um2_per_um3": {"400 to 700 nm": 13, "700 to 1350 nm": 5.1}, "mean_interband_ε2_from_800_to_2500_nm": 45}, "ground_state": {"method": "r²SCAN", "program": "dft", "energy_above_hull_meV_per_atom": 84, "magnetic_order": "none"}, "notes_on_the_results": {"notes": ["The free electrons' plasma energy is 4.86 eV (5.0 across c and 4.5 along c). The mean ε₁ first rises through zero at 2.14 eV, but with an ε₂ of 18 that is too damped to count as a plasmon. The lowest zero that is sharp, or has little loss, is the plasmon at 12.08 eV.", "Up to 8 eV, the mean ε₂ of the transitions between bands has a local peak of 23 at 2.7 eV. It is already over 1 at 0.3 eV, the lowest energy that is looked at, so no onset is given. A clear window, in which it stays under 1 just above the plasmon, is looked for only where the plasmon lies under 5 eV.", "At 633 nm, by axis, ε is −0.07 + 16i across c and −8.1 + 21i along c. Depending on the polarisation, it reflects 50% across c and 63% along c, a contrast of 13 points.", "The absorption of a small sphere of it in water has no strong, clear peak between 0.5 and 5 eV, but rises to 104 μm² per μm³ by 5 eV. The sphere's plasmon needs ε₁ near −3.5 and a small ε₂.", "From 1.97 eV to 2.53 eV, ε₁ is negative for one polarisation and positive for another. But to count as hyperbolic it has to be larger in size than ε₂ in both, and no such range is 0.05 eV wide. Within that stretch it comes nearest at 2.16 eV, where ε is 2.4 + 18i across c and −4.4 + 20i along c."]}, "run_times": {"this_property": ["r²SCAN single point with independent-particle optics (9 atoms, 504 k-points, 125 bands, k·p interpolation between the k-points): 1.9 min on 4 vCPUs (AMD EPYC)."]}}